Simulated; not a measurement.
{"formula": "YPt6Ge", "space_group": "P4/mmm", "property": "relaxed structure and formation energy", "method": {"name": "r²SCAN", "program": "our DFT code", "known_error": "On alloys and other crystals with few anions or none in our tests, it missed measured formation enthalpies by 0.05 eV per atom and volumes by 1.5% on average. Its competing phases and elements may have used any of our builds. Put on one zero, their energies agreed within 0.13 meV per atom in nine of ten, but about one magnetic run in fifty ended in another state."}, "notes": ["A learned potential took the relaxation's first steps, and DFT finished it. No distortion of lower symmetry was looked for, except any that an order of spins or orbitals brings, so the crystal may be unstable against one.", "The values with spin–orbit coupling rest on a further run, with no atom moved. All the others leave it out. In our tests on six compounds, our DFT code and VASP differed by 0.01 eV per atom on average in the coupling's effect on the formation energy.", "The hull is built from a list of measured and predicted phases of these elements, in the same method. Most of those were relaxed by a learned potential and then loosely by DFT, which in a few left the potential's cell as it was.", "In our tests the cohesive energies of 22 transition metals missed by 0.4 eV per atom on average, and a compound carries its elements' errors in proportion.", "The states at the Fermi level are averaged over about 0.1 eV.", "A label such as Pt1 counts that element's sites, in the structure's order.", "The formation energy is relative to hcp Y (ferromagnetic in r²SCAN, unlike the real metal; the moments lower that metal by about 40 meV per Y atom), fcc Pt and diamond Ge.", "Our list of phases has no other structure of this formula, so none was compared."], "values": {"formation_energy_eV_per_atom": -0.63, "energy_above_hull_meV_per_atom": 107, "cohesive_energy_eV_per_atom": 5.89, "band_gap_eV": 0.0, "states_at_fermi_level_per_eV_per_atom": 0.47, "unenhanced_sommerfeld_coefficient_mJ_per_K2_per_mol_of_atoms": 1.12, "density_g_per_cm3": 17.06, "volume_Å3_per_atom": 16.21, "magnetic_order": "none", "formation_energy_with_spin_orbit_eV_per_atom": -0.589, "band_gap_with_spin_orbit_eV": 0.0, "states_at_fermi_level_with_spin_orbit_per_eV_per_atom": 0.48, "dimensions_of_bonding": 3, "is_polar": false, "nearest_neighbours_Å": {"Pt–Ge": 2.76, "Pt–Pt": 2.76, "Y–Pt": 2.85}, "neighbours": {"Y": "12 Pt (4 at 2.85 and 8 at 2.91 Å) [cuboctahedron]", "Pt1": "4 Y at 2.85 Å and 8 Pt at 2.91 Å [cuboctahedron]", "Pt2": "8 Pt at 2.76 Å and 4 Ge at 2.85 Å [cuboctahedron]", "Pt3": "8 Pt (2 at 2.76, 4 at 2.85 and 2 at 2.91 Å), 2 Ge at 2.76 Å and 2 Y at 2.91 Å [cuboctahedron]", "Ge": "12 Pt (8 at 2.76 and 4 at 2.85 Å) [cuboctahedron]"}, "shortest_distances_of_other_pairs_Å": {"Y–Ge": 3.98}, "lowest_mixture_of_other_formulas": [{"formula": "YPt5Ge", "space_group": "P4/mmm", "share_of_atoms": 0.875, "formation_energy_eV_per_atom": -0.842, "structure_is_by_analogy": true}, {"formula": "Pt", "share_of_atoms": 0.125}], "energy_above_that_mixture_meV_per_atom": 107}, "structure": {"cell": {"a": 4.036, "c": 7.96}, "sites": [["Y", "1a", 0, 0, 0], ["Pt", "1c", 0.5, 0.5, 0], ["Pt", "1d", 0.5, 0.5, 0.5], ["Pt", "4i", 0, 0.5, 0.2634], ["Ge", "1b", 0, 0, 0.5]], "relaxed_in": "r²SCAN", "before_relaxation": {"source": "a calculated one from the Alexandria database", "space_group": "P4/mmm", "cell": {"a": 4.064, "c": 8.054}, "sites": [["Y", "1a", 0, 0, 0], ["Pt", "1c", 0.5, 0.5, 0], ["Pt", "1d", 0.5, 0.5, 0.5], ["Pt", "4i", 0, 0.5, 0.2626], ["Ge", "1b", 0, 0, 0.5]]}}, "notes_on_the_results": {"notes": ["No lower state came from starting with parallel spins."]}, "run_times": {"relaxation_and_ground_state": ["The learned potential PET-MAD, first guess at the structure, which DFT may not use (8 atoms): 8 s on 4 vCPUs (AMD EPYC).", "Our DFT code, r²SCAN single point, 5 runs (8 atoms): from 9 s (216 k-points, light settings) to 27 s (648 k-points) on 4 vCPUs (Intel Xeon), summing to 83 s.", "Our DFT code, r²SCAN relaxation (8 atoms, 294 k-points, 5 steps): 29 s on 4 vCPUs (Intel Xeon).", "Our DFT code, r²SCAN single point with band energies (8 atoms, 384 k-points, bands at 160 k-points): 17 s on 4 vCPUs (Intel Xeon).", "Our DFT code, r²SCAN single point with density of states (8 atoms, 144 k-points, 1,152-point k-mesh for the density of states): 15 s on 4 vCPUs (Intel Xeon).", "Our DFT code, r²SCAN+SOC single point with density of states (8 atoms, 144 k-points, 1,152-point k-mesh for the density of states): 15 s on 16 vCPUs (AMD EPYC).", "Together these used 14 vCPU-minutes."]}}